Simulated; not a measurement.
{"formula": "BaTi5O11", "space_group": "P2_1/c", "property": "electronic permittivity and Born charges", "method": {"name": "HSE06 perturbation theory, with the ions held, on the structure from r²SCAN", "program": "dft", "known_error": "In our tests of HSE06 on 19 crystals without moments, the electronic permittivity was typically 2% from the measured one, and at worst 35% too low."}, "notes": ["The indices and the reflectance, at normal incidence, hold well below the gap and above the vibrations, and the polarisability is by Clausius and Mossotti's relation. A single permittivity is a mean over directions, and the single index and the reflectance follow from the mean electronic permittivity. The principal indices are listed lowest first, and the birefringence is their spread.", "Tensors have x along a and y in the plane of a and b, and a Born tensor is that of the atom at its site's listed position, with a row for each direction of the field. An element's sites are numbered in the structure's order.", "The structure's stability wasn't tested in HSE06.", "The remaining notes are on the crystal's structure and ground state.", "In a wide-gap oxide of Ti, V, Nb, Ta, Mo or W, the gap in r²SCAN is typically 0 to 15% below the measured edge of absorption, by our tests."], "values": {"electronic_permittivity": 4.91, "refractive_index": 2.22, "principal_refractive_indices": [2.183, 2.218, 2.247], "birefringence": 0.064, "reflectance_below_the_gap": 0.143, "electronic_polarisability_Å3_per_formula_unit": 27.2, "electronic_permittivity_tensor": [[4.86, 0, 0.13], [0, 4.92, 0], [0.13, 0, 4.96]], "born_charges_e": [{"site": "Ba", "mean": 2.97, "tensor": [[3.02, -0.03, 0.06], [-0.06, 3.04, 0.11], [0.04, -0.03, 2.86]]}, {"site": "Ti1", "mean": 5.66, "tensor": [[6.03, -0.52, 0.63], [0.03, 5.05, 0.09], [-0.06, -0.23, 5.9]]}, {"site": "Ti2", "mean": 5.18, "tensor": [[5.81, 0.17, 0.01], [0.07, 5.09, -0.21], [0.82, -0.74, 4.63]]}, {"site": "Ti3", "mean": 5.16, "tensor": [[4.01, 0.21, 0.41], [-0.75, 4.77, -0.79], [0.74, -0.72, 6.7]]}, {"site": "Ti4", "mean": 5.95, "tensor": [[5.55, 0.34, 0.98], [0.48, 7.64, -0.25], [-0.04, -0.01, 4.65]]}, {"site": "Ti5", "mean": 5.47, "tensor": [[5.52, 0.5, -0.91], [0.65, 4.7, 0.61], [-0.25, 0.34, 6.19]]}, {"site": "O1", "mean": -2.77, "tensor": [[-3.02, 0.1, -0.2], [0.22, -1.68, -0.1], [-0.23, -0.21, -3.62]]}, {"site": "O2", "mean": -2.86, "tensor": [[-2.35, 0.65, -0.18], [0.81, -2.95, -1.61], [-0.25, -1.57, -3.27]]}, {"site": "O3", "mean": -3.01, "tensor": [[-4.6, 2.43, -0.62], [2.05, -3.07, 0.44], [-0.46, 0.41, -1.37]]}, {"site": "O4", "mean": -2.56, "tensor": [[-2.74, 0.05, 0.01], [0.07, -1.88, 0.33], [-0.09, 0.22, -3.04]]}, {"site": "O5", "mean": -2.84, "tensor": [[-2.69, 0.04, -1.17], [-0.06, -2.84, 1.04], [-0.95, 1.15, -2.98]]}, {"site": "O6", "mean": -2.95, "tensor": [[-2.78, -1.57, -0.11], [-1.59, -2.92, -0.24], [-0.14, -0.3, -3.15]]}, {"site": "O7", "mean": -2.57, "tensor": [[-2.04, 1.49, -0.09], [1.63, -3.29, 0.35], [-0.23, 0.48, -2.39]]}, {"site": "O8", "mean": -2.67, "tensor": [[-2.21, 0.24, 0.32], [0.35, -2.77, -0.09], [0.27, -0.2, -3.02]]}, {"site": "O9", "mean": -2.8, "tensor": [[-2.78, 1.51, 0.04], [1.73, -2.72, 0.49], [0.27, 0.2, -2.91]]}, {"site": "O10", "mean": -2.81, "tensor": [[-2.55, 1.43, 1.06], [1.28, -2.78, -0.67], [0.71, -0.6, -3.09]]}, {"site": "O11", "mean": -2.54, "tensor": [[-2.15, 0.43, -0.24], [0.52, -3.4, 1.5], [-0.15, 1.3, -2.07]]}]}, "structure": {"cell": {"a": 7.545, "b": 14.091, "c": 9.939, "beta": 130.28}, "sites": [["Ba", "4e", 0.0344, 0.0823, 0.2346], ["Ti", "4e", 0.0239, 0.661, 0.6559], ["Ti", "4e", 0.2395, 0.1758, 0.6894], ["Ti", "4e", 0.295, 0.6611, 0.0512], ["Ti", "4e", 0.4764, 0.5095, 0.7314], ["Ti", "4e", 0.4906, 0.1743, 0.07], ["O", "4e", 0.0195, 0.6037, 0.84], ["O", "4e", 0.0123, 0.7477, 0.0063], ["O", "4e", 0.2114, 0.5716, 0.6713], ["O", "4e", 0.2346, 0.2394, 0.8709], ["O", "4e", 0.2474, 0.0871, 0.0254], ["O", "4e", 0.2666, 0.7412, 0.8749], ["O", "4e", 0.2809, 0.0833, 0.5835], ["O", "4e", 0.2991, 0.5909, 0.2281], ["O", "4e", 0.4799, 0.2412, 0.2428], ["O", "4e", 0.4988, 0.0979, 0.9119], ["O", "4e", 0.5063, 0.5745, 0.1065]], "relaxed_in": "r²SCAN", "starting_structure": "a measured one from the Crystallography Open Database"}, "ground_state": {"method": "r²SCAN", "program": "dft", "energy_above_hull_meV_per_atom": 1, "magnetic_order": "none"}, "run_times": {"this_property": ["HSE06 single point (68 atoms, 4 k-points): 45 s on 16 vCPUs (AMD EPYC).", "HSE06 DFPT permittivity and Born charges with their ground state (68 atoms, 4 k-points, further k-points of its own for the field's response): 5.2 min on 32 vCPUs (AMD EPYC).", "Together these used 3.0 vCPU-hours."]}}